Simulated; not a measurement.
{"formula": "NH4GaF4", "space_group": "I4/mcm", "property": "orbital make-up of the electronic states", "method": {"name": "r²SCAN+rVV10, with Löwdin's projections of the states", "program": "our DFT code", "known_error": "In our tests on 61 crystals, our DFT code and VASP agreed within 0.05 eV on a centre and 1 point on a share nine times in ten, but another choice of orbitals often changes a share by 10 to 60% of itself, and typically moves a centre by 0.1 eV, or by 0.3 for an early metal's d and 0.7 for a metal's p."}, "notes": ["Our DFT code projects the states on free atoms' orbitals, made orthogonal by Löwdin's method, and our own script averages over energy, so counts and shares are approximate.", "A shell's centre is the mean energy of the middle 80% of its filled states, over all its element's atoms, and its marks are the means around their 10% and 90% points. Its count includes its share of the bonds, so a formally empty shell has one too.", "What a shell has below the lowest energy that is counted, as in the 2s bands of N, O and F, is left out, so its count can be short.", "Energies are from the valence-band top, and states are counted down to −12 eV, or −17 for Ga 4s. A shell may have gaps between its marks, so its centre is a mean and needn't be a level. Weight in a distant band can pull a mark far out, and the centre too.", "The shares of the highest filled and the lowest empty state are means over any states that are degenerate with them. Those within 0.3 eV can differ, since a flatter band nearby can outweigh that state.", "The rest of the states lies in shells that aren't named, such as most elements' outer s, or in no orbital, as between the atoms.", "The remaining notes are on the crystal's structure and ground state.", "A real form can lie above another if it is made at high pressure or temperature. DFT can also misrank two forms, as r²SCAN puts rutile above anatase, and hcp Co above bcc.", "The gap in r²SCAN+rVV10 is typically 20 to 30% too narrow, by our tests."], "values": {"filled_shells": {"N 2p": {"electrons_per_atom": 4.2, "centre_eV": -5.75, "lower_mark_eV": -6.1, "upper_mark_eV": -4.9}, "H 1s": {"electrons_per_atom": 0.4, "centre_eV": -5.77, "lower_mark_eV": -6.1, "upper_mark_eV": -5.3}, "Ga 4s": {"electrons_per_atom": 0.4, "centre_eV": -5.08, "lower_mark_eV": -6.0, "upper_mark_eV": -2.8}, "Ga 4p": {"electrons_per_atom": 0.6, "centre_eV": -2.94, "lower_mark_eV": -4.7, "upper_mark_eV": -1.4}, "F 2p": {"electrons_per_atom": 5.7, "centre_eV": -1.3, "lower_mark_eV": -3.9, "upper_mark_eV": -0.3}}, "shares_within_0.3_eV_of_the_valence_band_top_percent": {"F 2p": 97, "N 2p": 1, "the rest": 1}, "shares_within_0.3_eV_of_the_conduction_band_bottom_percent": {"Ga 4s": 45, "H 1s": 21, "F 2p": 7, "Ga 4p": 2, "the rest": 24}, "shares_of_the_highest_filled_state_percent": {"F 2p": 95, "the rest": 5}, "shares_of_the_lowest_empty_state_percent": {"Ga 4s": 46, "H 1s": 23, "F 2p": 6, "the rest": 25}}, "structure": {"cell": {"a": 5.218, "c": 12.646}, "sites": [["N", "4b", 0, 0.5, 0.25], ["H", "16l", 0.1123, 0.6123, 0.2026], ["Ga", "4c", 0, 0, 0], ["F", "8f", 0, 0, 0.1452], ["F", "8h", 0.1825, 0.6825, 0]], "relaxed_in": "r²SCAN+rVV10", "starting_structure": "a calculated one from the Materials Project"}, "ground_state": {"method": "r²SCAN+rVV10", "program": "our DFT code", "energy_above_hull_meV_per_atom": 26, "magnetic_order": "none"}, "notes_on_the_results": {"notes": ["The remaining notes are on the crystal's structure and ground state.", "The crystal lies 26 meV per atom above another structure of this formula, one built by analogy with a form of NH₄AlF₄, in space group P4_2/mbc."]}, "run_times": {"this_property": ["Our DFT code, r²SCAN+rVV10 single point with density of states (20 atoms, 5×5×5 k-mesh, 12×12×12 k-mesh for the density of states): 16 s on 16 vCPUs (AMD EPYC)."]}}